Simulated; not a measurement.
{"formula": "Cs3AlAs2", "space_group": "P2_1/c", "property": "band gap", "method": {"name": "HSE06, without phonons or spin–orbit coupling, but for the values that name the coupling", "program": "dft", "known_error": "In our tests on 150 semiconductors to which it gave 1 to 4 eV, HSE06 missed the measured gap by 0.3 eV on average, and was up to about 1 eV too narrow in ionic ones."}, "notes": ["Coordinates of k are in the reciprocal axes of the conventional cell."], "caution": "The crystal's structure or ground state is in some doubt; see the notes after the results.", "structure": {"cell": {"a": 11.341, "b": 8.787, "c": 19.31, "beta": 99.02}, "sites": [["Cs", "4e", 0.0818, 0.0478, 0.2465], ["Cs", "4e", 0.1535, 0.5163, 0.9689], ["Cs", "4e", 0.2647, 0.0794, 0.9231], ["Cs", "4e", 0.2924, 0.1226, 0.6621], ["Cs", "4e", 0.3581, 0.7364, 0.2889], ["Cs", "4e", 0.3774, 0.565, 0.6138], ["Al", "4e", 0.0451, 0.6145, 0.5539], ["Al", "4e", 0.4641, 0.0535, 0.4269], ["As", "4e", 0.0498, 0.1611, 0.0661], ["As", "4e", 0.1072, 0.7046, 0.14], ["As", "4e", 0.4016, 0.1399, 0.3118], ["As", "4e", 0.491, 0.71, 0.9681]], "relaxed_in": "r²SCAN+rVV10", "starting_structure": "a measured one from the Crystallography Open Database"}, "values": {"band_gap_eV": 1.55, "gap_type": "indirect, but nearly direct", "valence_top_at": "zone-boundary point k = (0.5, 0, 0)", "conduction_bottom_at": "Γ", "least_direct_gap_eV": 1.57, "least_direct_gap_at": "Γ", "band_gap_with_spin_orbit_eV": 1.55}, "ground_state": {"method": "r²SCAN+rVV10", "program": "dft", "energy_above_hull_meV_per_atom": 3, "band_gap_eV": 1.19, "magnetic_order": "none"}, "notes_on_the_results": {"notes": ["At their nearest, the two edges' k-points lie 0.28 Å⁻¹ apart.", "Spin–orbit coupling doesn't change the gap in r²SCAN on this structure, and so is taken not to change HSE06's.", "The remaining notes are on the crystal's structure and ground state.", "Learned potentials relaxed some other structures of this formula and put them higher, and DFT didn't calculate them, so one may still be lower."]}, "run_times": {"this_property": ["HSE06 single point with band energies (48 atoms, 4 k-points, bands at 2 k-points): 58 s on 32 vCPUs (Intel Xeon).", "r²SCAN single point, 2 runs (48 atoms): 12 s (9 k-points) and 25 s (24 k-points) on 16 vCPUs (AMD EPYC).", "r²SCAN single point with band energies, 2 runs (48 atoms, 9 k-points): 46 s (bands at 27 k-points) and 50 s (bands at 37 k-points) on 16 vCPUs.", "r²SCAN+SOC single point with band energies (48 atoms, 9 k-points, with a search for the band edges over many further k-points): 87 s on 16 vCPUs (AMD EPYC).", "Together these used 90 vCPU-minutes.", "Of these, the runs added for a study of the band edges with spin–orbit coupling (methods run: r²SCAN, r²SCAN+SOC) used 59 vCPU-minutes.", "A calculation may also rest on runs that weren't added for it."]}}